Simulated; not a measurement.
{"formula": "Nb6CS2", "space_group": "P2_1/c", "property": "Bader charges", "method": {"name": "r²SCAN, with Bader's analysis of the density", "program": "our DFT code", "known_error": "In our tests on over 100 crystals, our DFT code's and VASP's mean charges of an element differed by 0.01 e in the median, and by about 0.3 e at most, in perchlorates, where our DFT code's match a calculation with all the electrons."}, "notes": ["Sites are numbered by element in the order of the structure's list, and are given only where an element's atoms differ by 0.05 e or more.", "A Bader charge is not an oxidation state: in a salt it's usually smaller, and in an alloy it also counts how the atoms share the space.", "Our own script averages the atoms' charges, and gives any maximum of the density on a bond between two like atoms of a non-metal or metalloid to those atoms.", "Electrons between the atoms, as in an electride, count as an atom's unless the density has a maximum there."], "structure": {"cell": {"a": 5.585, "b": 6.059, "c": 9.627, "beta": 122.1}, "sites": [["Nb", "4e", 0.0838, 0.034, 0.2495], ["Nb", "4e", 0.2274, 0.685, 0.0707], ["Nb", "4e", 0.3903, 0.1863, 0.0576], ["C", "2a", 0, 0, 0], ["S", "4e", 0.3274, 0.1203, 0.7643]], "relaxed_in": "r²SCAN", "starting_structure": "a calculated one from the Alexandria database"}, "values": {"mean_charges_e": {"Nb": 0.84, "C": -1.82, "S": -1.62}, "charges_of_unlike_sites_e": {"Nb1": 0.86, "Nb2": 0.78, "Nb3": 0.89}, "mean_basin_volumes_Å3": {"Nb": 15.6, "C": 11.2, "S": 16.6}}, "ground_state": {"method": "r²SCAN", "program": "our DFT code", "energy_above_hull_meV_per_atom": 111, "magnetic_order": "none"}, "run_times": {"this_property": ["Our DFT code, r²SCAN single point with Bader charges (18 atoms, 336 k-points): 16 s on 16 vCPUs (AMD EPYC)."]}}